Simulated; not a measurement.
{"formula": "YSc2Rh", "space_group": "Cmcm", "property": "Bader charges", "method": {"name": "r²SCAN, with Bader's analysis of the density", "program": "our DFT code", "known_error": "In our tests on over 100 crystals, our DFT code's and VASP's mean charges of an element differed by 0.01 e in the median, and by about 0.3 e at most, in perchlorates, where our DFT code's match a calculation with all the electrons."}, "notes": ["A Bader charge is not an oxidation state: in a salt it's usually smaller, and in an alloy it also counts how the atoms share the space.", "Our own script averages the atoms' charges, and gives any maximum of the density on a bond between two like atoms of a non-metal or metalloid to those atoms.", "Electrons between the atoms, as in an electride, count as an atom's unless the density has a maximum there."], "caution": "The crystal's structure or ground state is in some doubt; see the notes after the results.", "values": {"mean_charges_e": {"Y": 1.13, "Sc": 0.9, "Rh": -2.93}, "mean_basin_volumes_Å3": {"Y": 21.3, "Sc": 17.9, "Rh": 35.7}}, "structure": {"cell": {"a": 3.729, "b": 11.666, "c": 8.528}, "sites": [["Y", "4c", 0, 0.0632, 0.25], ["Sc", "8f", 0, 0.3543, 0.0644], ["Rh", "4c", 0, 0.7585, 0.25]], "relaxed_in": "r²SCAN", "starting_structure": "a calculated one from the Alexandria database"}, "ground_state": {"method": "r²SCAN", "program": "our DFT code", "energy_above_hull_meV_per_atom": 37, "magnetic_order": "ferromagnetic", "kind_of_order_is_decided_in_this_method": false}, "notes_on_the_results": {"notes": ["The remaining notes are on the crystal's structure and ground state.", "Another structure of this formula, one from Alexandria in space group Pnma, lies 14 meV per atom below the crystal.", "DFT often gives a metal weak moments that the real one lacks, so this one's may not be real."]}, "run_times": {"this_property": ["Our DFT code, r²SCAN single point with Bader charges (8 atoms, 540 k-points, spin-polarised): 33 s on 16 vCPUs (AMD EPYC)."]}}